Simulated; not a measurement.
{"material": "amorphous Si₀.₇La₀.₃O₁.₈₅ on monolayer WS₂", "family": "amorphous insulators on monolayer channels", "design": {"channel": "WS2", "host": "Si", "guest": "La", "share": 0.3, "nitrogen": 0}, "what": "one periodic stack of amorphous Si₀.₇La₀.₃O₁.₈₅ and monolayer WS₂, with two interfaces", "formula": "La12W12H8O78S24Si28", "method": "A stack is periodic, with one perfect trigonal prismatic sheet of 12 formula units between the two faces of a film of the insulator. The film was melted and quenched alone by the learned potential PET-MAD, with every mass set to 25 u, and four hydrogens on each face, which extra anions balance (two H₂O in an oxide). Restraints kept it within 21 Å, the anions apart, and each hydrogen on an anion near its face. That potential, with D3's dispersion, laid the sheet on the film and set the stack's height. Then r²SCAN+rVV10 relaxed its atoms for up to about eight steps at Γ, and r²SCAN at one other k-point lined up the sheet and the film's middle by the potentials at their atoms. The insulator's edges are medians over 6 cells of the glass alone, which PET-MAD quenched and r²SCAN relaxed. They are from PBE0 with 1/ε∞ of exact exchange, in one snapshot of PET-MAD's zero-point and 300 K vibrations. The sheet is cut from the 2H crystal, as r²SCAN+rVV10 relaxes that. Its edges are the free sheet's in HSE06, each moved as spin–orbit coupling moves r²SCAN's. The code is our DFT code, but for the crystal, the spin–orbit shifts and the glass's ε∞, which are VASP's.", "check_against_measurements": {"summary": "This method failed its check, against 20 barriers for holes by photoemission on MoS₂ and WS₂ of one or more layers. A change of insulator was 1.31 eV off (root mean square), where 0.5 was allowed and predicting no change gives 1.28. The values were 1.0 eV off, and the worst, one each of TiO₂ and ZnO, 2.5 eV. Three changes of channel on silica were 0.95 eV off, against 0.57. Six conduction edges by internal photoemission were from 0.4 eV too low to 1.4 eV too high. These figures are from before hydrogen was tethered to the anions in the melt. The channel's gap, which the barrier for electrons subtracts, is unchecked, as are the density, the permittivity and the bonds.", "properties": {}}, "caveats": ["The barriers rest on the dipoles of the film's faces, which the potential and the assumed amount of hydrogen set, and the standard errors leave that out. The potential feels no long-range field, and nothing keeps a film unpolarised. So a stack's barriers are for the film's middle, between faces whose own can differ by 2 eV. An insulator that is grown on a sheet may meet it quite differently, and its screening of the sheet's gap isn't included.", "A stack has a gap if r²SCAN gives it over 0.3 eV at its one k-point. The others are averaged in, and the mean is unsound if they are the majority.", "By our own rule, a cell is partly crystallised if its cations' strongest Bragg peak is over half a perfect crystal's. Glassy ones have 0.15 to 0.4 of it, and some lie between.", "The hybrid's gaps of these glasses can miss those of real films by about 2 eV either way. Silica's is 9.9 eV against a measured 8.9 (Afanas'ev and Stesmans, 2000).", "The quick quench leaves defects in some films, such as molecules of water, or silicon with under four anions."], "against_photoemission": "This very pair wasn't compared. In the check's SiO₂ on monolayer WS₂, the barrier for holes is 0.97 eV above one group's measured value. In the check's SiO₂ on multilayer WS₂, the insulator's conduction edge over the channel's valence edge is 0.59 eV above one group's measured value, and the barrier for holes is 0.85 eV above one group's measured value. This design may miss by another amount.", "this_stack": {"electron_barrier_ev": 2.041, "hole_barrier_ev": 3.771, "r2scan_gap_at_one_k_point_ev": 2.416}, "mean_of_all_stacks": {"electron_barrier_ev": 2.603, "hole_barrier_ev": 3.208, "percent_with_a_gap": 100.0}, "partly_crystallised": false, "strongest_bragg_peak_of_the_cations": 0.196, "closest_pair_across_without_hydrogen": {"atoms": "S–O", "angstrom": 2.92}, "hydrogens_on_no_anion": 0, "oxygens_with_two_or_more_hydrogens": 1, "silicons_with_under_four_anions": 0, "quench_ps": 14.7, "structure_from_learned_potential": {"lattice_angstrom": [[10.97, 0.0, 0.0], [-5.485, 9.5, 0.0], [0.0, 0.0, 25.859]], "sites_fractional": [["W", 0.1609, 0.6473, 0.0561], ["S", 0.8273, 0.3145, 0.9942], ["S", 0.8277, 0.314, 0.1151], ["W", 0.3274, 0.9801, 0.0559], ["S", 0.9948, 0.6482, 0.9955], ["S", 0.9939, 0.6482, 0.1161], ["W", 0.1613, 0.147, 0.0554], ["S", 0.8259, 0.8124, 0.9953], ["S", 0.8283, 0.8165, 0.1163], ["W", 0.3269, 0.4802, 0.057], ["S", 0.9946, 0.1475, 0.9944], ["S", 0.9933, 0.147, 0.1139], ["W", 0.4944, 0.8143, 0.0565], ["S", 0.1635, 0.4822, 0.9957], ["S", 0.1587, 0.4795, 0.1165], ["W", 0.4944, 0.3135, 0.0567], ["S", 0.161, 0.9803, 0.9952], ["S", 0.1609, 0.9816, 0.1156], ["W", 0.661, 0.6477, 0.057], ["S", 0.3285, 0.314, 0.9969], ["S", 0.3264, 0.3127, 0.1169], ["W", 0.826, 0.98, 0.0548], ["S", 0.4936, 0.6461, 0.9977], ["S", 0.494, 0.6481, 0.1175], ["W", 0.6606, 0.1468, 0.0551], ["S", 0.3282, 0.8135, 0.9957], ["S", 0.3275, 0.8146, 0.1166], ["W", 0.8273, 0.4811, 0.0555], ["S", 0.4929, 0.1474, 0.9957], ["S", 0.4947, 0.1465, 0.1163], ["W", 0.9937, 0.8144, 0.0556], ["S", 0.6592, 0.4812, 0.9962], ["S", 0.6615, 0.4807, 0.1167], ["W", 0.9944, 0.3152, 0.0546], ["S", 0.659, 0.979, 0.9946], ["S", 0.6622, 0.9824, 0.1158], ["La", 0.4161, 0.044, 0.7961], ["O", 0.3958, 0.5931, 0.5387], ["O", 0.1571, 0.8392, 0.7834], ["Si", 0.9851, 0.7588, 0.5466], ["Si", 0.7569, 0.3744, 0.7683], ["O", 0.0079, 0.0327, 0.2375], ["Si", 0.3407, 0.4364, 0.7693], ["La", 0.0457, 0.6362, 0.4473], ["O", 0.6109, 0.2374, 0.4711], ["O", 0.0086, 0.2618, 0.4212], ["Si", 0.375, 0.5272, 0.5975], ["O", 0.861, 0.5872, 0.6623], ["Si", 0.5995, 0.2144, 0.6677], ["O", 0.4173, 0.8402, 0.5713], ["O", 0.6929, 0.665, 0.3587], ["O", 0.5155, 0.6516, 0.6248], ["Si", 0.8474, 0.1339, 0.4358], ["O", 0.7244, 0.2915, 0.7112], ["O", 0.8984, 0.5966, 0.523], ["O", 0.7891, 0.5176, 0.3126], ["O", 0.1064, 0.8496, 0.2277], ["O", 0.5996, 0.4636, 0.4329], ["O", 0.5405, 0.0391, 0.8729], ["O", 0.8565, 0.0805, 0.3051], ["O", 0.8553, 0.7644, 0.4569], ["O", 0.1901, 0.315, 0.7997], ["O", 0.6792, 0.8264, 0.7851], ["O", 0.4097, 0.8157, 0.7878], ["O", 0.5467, 0.3237, 0.6507], ["O", 0.8666, 0.7974, 0.5638], ["O", 0.6168, 0.291, 0.369], ["O", 0.2761, 0.6147, 0.8469], ["O", 0.2243, 0.4896, 0.6191], ["O", 0.2216, 0.3151, 0.4759], ["O", 0.3092, 0.5324, 0.7328], ["La", 0.327, 0.9145, 0.6305], ["Si", 0.1046, 0.8942, 0.3701], ["O", 0.4558, 0.5336, 0.8132], ["O", 0.2253, 0.5229, 0.4236], ["Si", 0.2292, 0.1906, 0.7852], ["O", 0.6696, 0.1785, 0.6188], ["O", 0.7731, 0.9617, 0.8723], ["O", 0.0752, 0.992, 0.4113], ["O", 0.148, 0.6907, 0.6787], ["Si", 0.6247, 0.7598, 0.6685], ["O", 0.6293, 0.8248, 0.5246], ["O", 0.8069, 0.1469, 0.4942], ["Si", 0.8249, 0.935, 0.8175], ["La", 0.2475, 0.1166, 0.5006], ["O", 0.3839, 0.1907, 0.4208], ["O", 0.622, 0.8374, 0.2305], ["Si", 0.5546, 0.2952, 0.4265], ["O", 0.0689, 0.7581, 0.5997], ["O", 0.7712, 0.5279, 0.7571], ["O", 0.9041, 0.3873, 0.7878], ["O", 0.0316, 0.3761, 0.6945], ["Si", 0.4622, 0.7653, 0.5289], ["Si", 0.0587, 0.3906, 0.6332], ["O", 0.7402, 0.1267, 0.3906], ["Si", 0.9344, 0.9305, 0.4513], ["O", 0.4288, 0.4453, 0.3553], ["Si", 0.0142, 0.6266, 0.6408], ["Si", 0.9895, 0.1594, 0.2643], ["La", 0.67, 0.6244, 0.514], ["O", 0.5873, 0.0321, 0.3111], ["O", 0.2211, 0.8667, 0.3942], ["O", 0.6425, 0.0376, 0.764], ["Si", 0.3828, 0.6661, 0.4225], ["O", 0.5217, 0.7301, 0.8901], ["Si", 0.7495, 0.1305, 0.3252], ["O", 0.9356, 0.877, 0.8174], ["O", 0.128, 0.259, 0.2966], ["Si", 0.5621, 0.8655, 0.763], ["Si", 0.028, 0.9105, 0.2628], ["La", 0.471, 0.984, 0.3866], ["O", 0.8969, 0.0904, 0.7894], ["La", 0.2195, 0.2578, 0.3703], ["Si", 0.8083, 0.6429, 0.7115], ["O", 0.818, 0.2975, 0.3131], ["O", 0.3432, 0.4569, 0.9052], ["O", 0.9408, 0.7952, 0.7245], ["O", 0.3639, 0.3075, 0.7477], ["O", 0.9514, 0.2417, 0.2214], ["O", 0.0432, 0.44, 0.4974], ["O", 0.4635, 0.0746, 0.6917], ["O", 0.6015, 0.3973, 0.5531], ["Si", 0.4763, 0.3093, 0.5945], ["Si", 0.0454, 0.8889, 0.7717], ["O", 0.8349, 0.9819, 0.4249], ["Si", 0.8248, 0.6733, 0.3283], ["O", 0.3923, 0.7674, 0.4719], ["O", 0.987, 0.4836, 0.6104], ["O", 0.6759, 0.6604, 0.6964], ["La", 0.8514, 0.1436, 0.7086], ["La", 0.7871, 0.3301, 0.5401], ["O", 0.754, 0.9099, 0.649], ["O", 0.8804, 0.4615, 0.3998], ["O", 0.1168, 0.8554, 0.5085], ["La", 0.1456, 0.5837, 0.7601], ["O", 0.5095, 0.6304, 0.4325], ["O", 0.131, 0.9755, 0.315], ["Si", 0.125, 0.3834, 0.4626], ["O", 0.3701, 0.1425, 0.5798], ["O", 0.1216, 0.0542, 0.7497], ["O", 0.2834, 0.1339, 0.8308], ["O", 0.4099, 0.7583, 0.3726], ["O", 0.3777, 0.382, 0.5938], ["La", 0.8349, 0.0073, 0.5664], ["O", 0.8724, 0.7834, 0.2808], ["O", 0.9717, 0.2345, 0.6084], ["O", 0.0035, 0.03, 0.5018], ["Si", 0.5561, 0.5495, 0.39], ["Si", 0.4057, 0.5853, 0.8639], ["O", 0.6401, 0.2719, 0.8089], ["La", 0.7759, 0.1717, 0.8509], ["Si", 0.7822, 0.3942, 0.35], ["O", 0.9651, 0.7393, 0.3656], ["O", 0.5309, 0.8052, 0.7035], ["H", 0.6906, 0.8275, 0.2504], ["H", 0.9428, 0.2086, 0.1863], ["H", 0.0583, 0.7866, 0.1992], ["H", 0.593, 0.8884, 0.2531], ["H", 0.6194, 0.802, 0.8817], ["H", 0.5151, 0.9489, 0.8881], ["H", 0.3329, 0.7116, 0.8303], ["H", 0.3067, 0.365, 0.8899]]}, "structure_after_r2scan": {"lattice_angstrom": [[10.97, 0.0, 0.0], [-5.485, 9.5, 0.0], [0.0, 0.0, 25.859]], "sites_fractional": [["W", 0.0921, 0.5861, 0.0493], ["S", 0.7592, 0.2524, 0.9881], ["S", 0.7583, 0.2527, 0.1096], ["W", 0.2588, 0.9196, 0.0497], ["S", 0.9257, 0.5864, 0.9884], ["S", 0.925, 0.5858, 0.1099], ["W", 0.0921, 0.0861, 0.0501], ["S", 0.7581, 0.7524, 0.9886], ["S", 0.7589, 0.7533, 0.1103], ["W", 0.2582, 0.4188, 0.0503], ["S", 0.9263, 0.0863, 0.989], ["S", 0.9241, 0.0853, 0.1099], ["W", 0.4252, 0.7529, 0.0503], ["S", 0.093, 0.4195, 0.9887], ["S", 0.0914, 0.4198, 0.1103], ["W", 0.4252, 0.2528, 0.0498], ["S", 0.0922, 0.92, 0.9889], ["S", 0.0912, 0.9182, 0.1101], ["W", 0.5919, 0.5863, 0.0497], ["S", 0.2577, 0.2518, 0.9896], ["S", 0.2587, 0.2523, 0.111], ["W", 0.7581, 0.919, 0.0493], ["S", 0.4234, 0.5855, 0.9905], ["S", 0.4256, 0.5861, 0.111], ["W", 0.5915, 0.0856, 0.0491], ["S", 0.2596, 0.7534, 0.9889], ["S", 0.2578, 0.7525, 0.1105], ["W", 0.7585, 0.4198, 0.049], ["S", 0.4244, 0.0863, 0.9889], ["S", 0.426, 0.0861, 0.1103], ["W", 0.9247, 0.7525, 0.0492], ["S", 0.591, 0.4197, 0.9887], ["S", 0.5928, 0.4197, 0.1101], ["W", 0.9259, 0.2531, 0.0494], ["S", 0.5909, 0.9178, 0.9889], ["S", 0.5925, 0.9206, 0.1102], ["La", 0.4337, 0.055, 0.8], ["O", 0.4159, 0.611, 0.542], ["O", 0.1793, 0.8616, 0.785], ["Si", 0.9947, 0.7749, 0.55], ["Si", 0.7729, 0.3845, 0.7694], ["O", 0.032, 0.0521, 0.2402], ["Si", 0.3666, 0.4489, 0.7588], ["La", 0.0706, 0.6606, 0.452], ["O", 0.6083, 0.2481, 0.4719], ["O", 0.0288, 0.2828, 0.4252], ["Si", 0.3923, 0.5496, 0.6018], ["O", 0.8695, 0.5982, 0.6643], ["Si", 0.6214, 0.2291, 0.6672], ["O", 0.4186, 0.8515, 0.5735], ["O", 0.7146, 0.6902, 0.3606], ["O", 0.5335, 0.6784, 0.6274], ["Si", 0.8665, 0.1582, 0.4399], ["O", 0.7437, 0.3024, 0.712], ["O", 0.9105, 0.6137, 0.5256], ["O", 0.8146, 0.5424, 0.3176], ["O", 0.1452, 0.8817, 0.2354], ["O", 0.6166, 0.4853, 0.4337], ["O", 0.5546, 0.0534, 0.8769], ["O", 0.8989, 0.1157, 0.3121], ["O", 0.8684, 0.7863, 0.4609], ["O", 0.2111, 0.3352, 0.7889], ["O", 0.7041, 0.8448, 0.788], ["O", 0.4312, 0.8248, 0.7947], ["O", 0.569, 0.3396, 0.6518], ["O", 0.8766, 0.8136, 0.5674], ["O", 0.6373, 0.3125, 0.3705], ["O", 0.3084, 0.5992, 0.8481], ["O", 0.2386, 0.5133, 0.6194], ["O", 0.2423, 0.3366, 0.481], ["O", 0.3393, 0.5525, 0.725], ["La", 0.3323, 0.9299, 0.6333], ["Si", 0.125, 0.9217, 0.3763], ["O", 0.4858, 0.5344, 0.8029], ["O", 0.2468, 0.5388, 0.4241], ["Si", 0.2458, 0.2063, 0.778], ["O", 0.6927, 0.2002, 0.617], ["O", 0.7867, 0.9754, 0.8758], ["O", 0.0905, 0.0168, 0.4166], ["O", 0.1558, 0.701, 0.6825], ["Si", 0.6425, 0.779, 0.6726], ["O", 0.6406, 0.8493, 0.5279], ["O", 0.8249, 0.1748, 0.4978], ["Si", 0.8463, 0.9535, 0.8221], ["La", 0.2664, 0.1367, 0.5005], ["O", 0.3948, 0.2175, 0.4171], ["O", 0.696, 0.9137, 0.2272], ["Si", 0.5648, 0.3153, 0.426], ["O", 0.0769, 0.7695, 0.6031], ["O", 0.7815, 0.5354, 0.7589], ["O", 0.9211, 0.3987, 0.7887], ["O", 0.053, 0.3947, 0.6968], ["Si", 0.4723, 0.782, 0.5319], ["Si", 0.0754, 0.4074, 0.635], ["O", 0.7623, 0.1521, 0.3938], ["Si", 0.9494, 0.9525, 0.4563], ["O", 0.4474, 0.4742, 0.3566], ["Si", 0.0235, 0.6375, 0.6438], ["Si", 0.0149, 0.1818, 0.2638], ["La", 0.6796, 0.6447, 0.5164], ["O", 0.6252, 0.0588, 0.311], ["O", 0.2438, 0.8975, 0.4005], ["O", 0.6618, 0.0532, 0.7695], ["Si", 0.4004, 0.6868, 0.4244], ["O", 0.5579, 0.696, 0.8907], ["Si", 0.7839, 0.1594, 0.3289], ["O", 0.9587, 0.897, 0.8214], ["O", 0.1598, 0.2933, 0.2902], ["Si", 0.583, 0.8812, 0.7681], ["Si", 0.0556, 0.9353, 0.2675], ["La", 0.4928, 0.0097, 0.3828], ["O", 0.9203, 0.1103, 0.7952], ["La", 0.2347, 0.2878, 0.3675], ["Si", 0.8191, 0.6529, 0.7144], ["O", 0.8491, 0.3265, 0.3183], ["O", 0.3796, 0.422, 0.8939], ["O", 0.9529, 0.8029, 0.7288], ["O", 0.3761, 0.3122, 0.7369], ["O", 0.9589, 0.2443, 0.2191], ["O", 0.0696, 0.4675, 0.5003], ["O", 0.4862, 0.0877, 0.6906], ["O", 0.6073, 0.4144, 0.554], ["Si", 0.4886, 0.3275, 0.5979], ["Si", 0.0613, 0.9031, 0.7738], ["O", 0.8487, 0.0037, 0.4307], ["Si", 0.8494, 0.698, 0.3325], ["O", 0.3998, 0.7789, 0.475], ["O", 0.9966, 0.4945, 0.6131], ["O", 0.6887, 0.6738, 0.6992], ["La", 0.8772, 0.1618, 0.7147], ["La", 0.7945, 0.3509, 0.5406], ["O", 0.7741, 0.9294, 0.6541], ["O", 0.8976, 0.4832, 0.4063], ["O", 0.1279, 0.8724, 0.5126], ["La", 0.1722, 0.5903, 0.7616], ["O", 0.5314, 0.6573, 0.4342], ["O", 0.1514, 0.004, 0.3212], ["Si", 0.1477, 0.4054, 0.4661], ["O", 0.3797, 0.162, 0.5825], ["O", 0.1303, 0.064, 0.7473], ["O", 0.3061, 0.1637, 0.8261], ["O", 0.4255, 0.781, 0.3752], ["O", 0.3952, 0.4048, 0.6028], ["La", 0.8484, 0.0278, 0.5706], ["O", 0.9002, 0.806, 0.2842], ["O", 0.9945, 0.2493, 0.6124], ["O", 0.0198, 0.0509, 0.507], ["Si", 0.5763, 0.5752, 0.3915], ["Si", 0.4378, 0.5633, 0.8593], ["O", 0.656, 0.2836, 0.8102], ["La", 0.7918, 0.1888, 0.8555], ["Si", 0.8054, 0.4181, 0.355], ["O", 0.9879, 0.7651, 0.371], ["O", 0.5512, 0.8251, 0.7083], ["H", 0.7312, 0.8643, 0.2476], ["H", 0.8858, 0.1744, 0.1972], ["H", 0.1169, 0.8446, 0.2009], ["H", 0.644, 0.9375, 0.2515], ["H", 0.6349, 0.7867, 0.8787], ["H", 0.5326, 0.9652, 0.8929], ["H", 0.3614, 0.7006, 0.8376], ["H", 0.3548, 0.3354, 0.8755]]}, "definitions": "The barrier for holes is the channel's valence edge less the insulator's, and that for electrons is the insulator's conduction edge less the channel's. By our own rule, the glass's valence edge passes over one filled level for every 20 anions, which in oxides usually puts it 0.2 to 0.7 eV under the highest, and with nitrogen can put it further. Its conduction edge passes over up to as many empty levels that are spread over fewer than ten atoms.", "run_times": ["r²SCAN and HSE06 on the channel in our DFT code, 2 runs (3 to 12 atoms): 22 to 28 s each on 16 vCPUs (AMD EPYC, Intel Xeon).", "melt, quench and vibrations of the glass with PET-MAD, 6 runs (114 atoms): 1,766 to 1,977 s each on 4 vCPUs (AMD EPYC).", "r²SCAN relaxation of the glass in our DFT code, 6 runs (114 atoms): 134 to 541 s each on 16 vCPUs (AMD EPYC, Intel Xeon).", "levels of the glass in our DFT code, once with HSE06 and twice with dielectric-dependent PBE0, 6 runs (114 atoms): 305 to 503 s each on 16 vCPUs (AMD EPYC, Intel Xeon).", "melt and quench of the film with PET-MAD, 16 runs (126 atoms): 1,915 to 2,377 s each on 4 vCPUs (AMD EPYC).", "relaxation of the sheet on the film with PET-MAD and D3, 16 runs (162 atoms): 507 to 675 s each on 4 vCPUs (AMD EPYC).", "r²SCAN+rVV10 relaxation of the stack in our DFT code, 16 runs (162 atoms): 67 to 186 s each on 16 vCPUs (AMD EPYC, Intel Xeon)."]}